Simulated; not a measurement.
{"formula": "KLiThSe3", "space_group": "Cmcm", "property": "Bader charges", "method": {"name": "r²SCAN+rVV10, with Bader's analysis of the density", "program": "our DFT code", "known_error": "In our tests on over 100 crystals, our DFT code's and VASP's mean charges of an element differed by 0.01 e in the median, and by about 0.3 e at most, in perchlorates, where our DFT code's match a calculation with all the electrons."}, "notes": ["Sites are numbered by element in the order of the structure's list, and are given only where an element's atoms differ by 0.05 e or more.", "A Bader charge is not an oxidation state: in a salt it's usually smaller, and in an alloy it also counts how the atoms share the space.", "Our own script averages the atoms' charges, and gives any maximum of the density on a bond between two like atoms of a non-metal or metalloid to those atoms.", "The values leave out spin–orbit coupling.", "The remaining notes are on the crystal's structure and ground state.", "The gap in r²SCAN+rVV10 is typically 20 to 30% too narrow, by our tests."], "values": {"mean_charges_e": {"K": 0.83, "Li": 0.87, "Th": 2.24, "Se": -1.31}, "charges_of_unlike_sites_e": {"Se1": -1.37, "Se2": -1.28}, "mean_basin_volumes_Å3": {"K": 22.2, "Li": 3.5, "Th": 22.1, "Se": 40.2}}, "structure": {"cell": {"a": 4.311, "b": 14.001, "c": 11.159}, "sites": [["K", "4c", 0, 0.2569, 0.25], ["Li", "4c", 0, 0.5355, 0.25], ["Th", "4a", 0, 0, 0], ["Se", "4c", 0, 0.9372, 0.25], ["Se", "8f", 0, 0.3687, 0.5595]], "relaxed_in": "r²SCAN+rVV10", "starting_structure": "a calculated one from the Open Quantum Materials Database"}, "ground_state": {"method": "r²SCAN+rVV10", "program": "our DFT code", "energy_above_hull_meV_per_atom": 2, "magnetic_order": "none"}, "run_times": {"this_property": ["Our DFT code, r²SCAN+rVV10 single point with Bader charges (12 atoms, 108 k-points): 17 s on 4 vCPUs (AMD EPYC)."]}}